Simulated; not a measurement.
{"formula": "La2Pt2Sn", "space_group": "P4/mbm", "property": "relaxed structure and formation energy", "method": {"name": "r²SCAN", "program": "our DFT code", "known_error": "On alloys and other crystals with few anions or none in our tests, it missed measured formation enthalpies by 0.05 eV per atom and volumes by 1.5% on average. Its competing phases and elements may have used any of our builds. Put on one zero, their energies agreed within 0.13 meV per atom in nine of ten, but about one magnetic run in fifty ended in another state."}, "notes": ["A learned potential took the relaxation's first steps, and DFT finished it. No distortion of lower symmetry was looked for, except any that an order of spins or orbitals brings, so the crystal may be unstable against one.", "The values with spin–orbit coupling rest on a further run, with no atom moved. All the others leave it out. In our tests on six compounds, our DFT code and VASP differed by 0.01 eV per atom on average in the coupling's effect on the formation energy.", "The hull is built from a list of measured and predicted phases of these elements, in the same method. Most of those were relaxed by a learned potential and then loosely by DFT, which in a few left the potential's cell as it was.", "In our tests the cohesive energies of 22 transition metals missed by 0.4 eV per atom on average, and a compound carries its elements' errors in proportion.", "The states at the Fermi level are averaged over about 0.1 eV.", "The formation energy is relative to double hcp La, fcc Pt and grey Sn.", "Our list of phases has no other structure of this formula, so none was compared.", "r²SCAN puts grey tin, the reference for Sn, about 0.1 eV per atom too far below white tin, the metal (against the real difference in Mehl et al., arXiv:2010.07168). So a metal's formation energy can be about 0.1 eV too high for each Sn atom, as our fit to measured intermetallics also finds, with a wide scatter. That changes its energy above the hull only where elemental Sn is a competing phase."], "values": {"formation_energy_eV_per_atom": -1.19, "energy_above_hull_meV_per_atom": 15, "cohesive_energy_eV_per_atom": 5.69, "band_gap_eV": 0.0, "states_at_fermi_level_per_eV_per_atom": 0.45, "unenhanced_sommerfeld_coefficient_mJ_per_K2_per_mol_of_atoms": 1.07, "density_g_per_cm3": 10.55, "volume_Å3_per_atom": 24.76, "magnetic_order": "none", "formation_energy_with_spin_orbit_eV_per_atom": -1.154, "band_gap_with_spin_orbit_eV": 0.0, "states_at_fermi_level_with_spin_orbit_per_eV_per_atom": 0.5, "dimensions_of_bonding": 3, "is_polar": false, "nearest_neighbours_Å": {"Pt–Pt": 2.89, "La–Pt": 2.95, "Pt–Sn": 3.12}, "neighbours": {"La": "6 Pt (2 at 2.95 and 4 at 3.13 Å), 4 Sn at 3.53 Å and 3 La at 3.93 Å", "Pt": "1 Pt at 2.89 Å, 6 La (2 at 2.95 and 4 at 3.13 Å) and 2 Sn at 3.12 Å", "Sn": "4 Pt at 3.12 Å and 8 La at 3.53 Å"}, "shortest_distances_of_other_pairs_Å": {"Sn–Sn": 3.93}, "lowest_mixture_of_other_formulas": [{"formula": "LaPtSn", "space_group": "P-62m", "share_of_atoms": 0.6, "formation_energy_eV_per_atom": -1.159, "structure_is_from": "the Materials Project"}, {"formula": "LaPt", "space_group": "Cmcm", "share_of_atoms": 0.4, "formation_energy_eV_per_atom": -1.273, "structure_is_from": "the Materials Project"}], "energy_above_that_mixture_meV_per_atom": 15}, "structure": {"cell": {"a": 7.937, "c": 3.93}, "sites": [["La", "4g", 0.1752, 0.6752, 0], ["Pt", "4h", 0.3713, 0.8713, 0.5], ["Sn", "2b", 0, 0, 0.5]], "relaxed_in": "r²SCAN", "before_relaxation": {"source": "a calculated one from the Alexandria database", "space_group": "P4/mbm", "cell": {"a": 7.952, "c": 3.936}, "sites": [["La", "4g", 0.1745, 0.6745, 0], ["Pt", "4h", 0.3709, 0.8709, 0.5], ["Sn", "2b", 0, 0, 0.5]]}}, "notes_on_the_results": {"notes": ["The relaxed crystal is itself among the listed phases, one from Alexandria.", "No lower state came from starting with parallel spins."]}, "run_times": {"relaxation_and_ground_state": ["The learned potential PET-MAD, first guess at the structure, which DFT may not use (10 atoms): 12 s on 4 vCPUs (AMD EPYC).", "Our DFT code, r²SCAN single point, 5 runs (10 atoms): from 12 s (160 k-points, light settings) to 23 s (160 k-points, spin-polarised, light settings) on 4 vCPUs (AMD EPYC), summing to 90 s.", "Our DFT code, r²SCAN relaxation, 2 runs (10 atoms): 11 s (160 k-points, 5 steps) and 14 s (350 k-points, 4 steps) on 16 vCPUs (AMD EPYC).", "Our DFT code, r²SCAN single point with band energies (10 atoms, 180 k-points, bands at 109 k-points): 14 s on 16 vCPUs (AMD EPYC).", "Our DFT code, r²SCAN single point with density of states (10 atoms, 108 k-points, 864-point k-mesh for the density of states): 29 s on 4 vCPUs (AMD EPYC).", "Our DFT code, r²SCAN+SOC single point with density of states (10 atoms, 108 k-points, 864-point k-mesh for the density of states): 36 s on 16 vCPUs (AMD EPYC).", "Together these used 29 vCPU-minutes."]}}